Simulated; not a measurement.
{"formula": "AgVF5", "space_group": "C2/c", "property": "effective masses", "method": {"name": "r²SCAN+U without spin–orbit coupling or phonons, as the bare bands' conductivity masses, averaged over each edge's carriers at 300 K", "program": "The DFT code and BoltzTraP2 26.3.1"}, "notes": ["A carrier's mass is the harmonic mean over directions.", "The distance to the next band is the least at one k-point, among the states within 0.1 eV of the edge.", "The moments are held in their order, which a real crystal may have lost at 300 K. Another order, even of nearly the same energy, can halve or double a heavy mass.", "Values are capped at 50 mₑ. A heavier mass is only rough, and the interpolation's noise can make it far too light.", "These masses can depend strongly on the U, and with the same U two codes differed by a quarter in one of our tests. Real carriers in such a crystal may hop as small polarons, which are left out.", "Coordinates of k are in the reciprocal axes of the conventional cell.", "The remaining notes are on the crystal's structure and ground state.", "In our tests on five chlorides and bromides, the gap in r²SCAN with a U was up to 1.5 eV too narrow. We have tested no fluoride, whose gap may be several eV too narrow.", "r²SCAN+U can choose the wrong magnetic order, or give one to a crystal that really has none.", "A U can give moments to a compound with one d electron that really has none, as it does the metal SrVO₃, and VO₂, whose ions really pair."], "caution": "Some of these results are doubtful; see the notes after them.", "values": {"electron_mass_mₑ": 33, "electron_masses_by_direction_mₑ": {"along c": 13, "normal to the bc plane": "over 50", "along b": "over 50"}, "electron_density_of_states_mass_mₑ": 20, "effective_density_of_conduction_states_at_300_K_per_cm3": 2.2e+21, "conduction_bottom_at": "zone-boundary point k = (0.5, 0.5, 0)", "distance_to_the_next_conduction_band_of_its_spin_eV": 0.24, "hole_mass_mₑ": 5.4, "hole_masses_by_direction_mₑ": {"along b": 3.5, "along c": 3.8, "normal to the bc plane": "over 50"}, "hole_density_of_states_mass_mₑ": 10, "effective_density_of_valence_states_at_300_K_per_cm3": 8.5e+20, "valence_top_at": "near k = (0.5, 0.02, 0)", "distance_to_the_next_valence_band_of_its_spin_eV": 0.18}, "structure": {"cell": {"a": 8.879, "b": 6.523, "c": 7.658, "beta": 112.26}, "sites": [["Ag", "4e", 0, 0.5201, 0.25], ["V", "4a", 0, 0, 0], ["F", "4e", 0, 0.9609, 0.25], ["F", "8f", 0.0529, 0.2764, 0.5018], ["F", "8f", 0.2089, 0.0678, 0.0999]], "relaxed_in": "r²SCAN+U (U = 1 eV on V)", "starting_structure": "a calculated one from the Open Quantum Materials Database"}, "ground_state": {"method": "r²SCAN+U", "program": "dft", "energy_above_hull_meV_per_atom": 0, "magnetic_order": "antiferromagnetic", "kind_of_order_is_decided_in_this_method": false}, "notes_on_the_results": {"notes": ["Electrons, whose edge lies at the zone-boundary point k = (0.5, 0.5, 0): 13.1 mₑ along c, 89 normal to the bc plane and 240 along b, with a harmonic mean of 32.7. Their density-of-states mass, with all bands and valleys, is 19.6 mₑ. At the edge's own wavevector, the next band of its spin lies 0.35 eV higher. Among the states within 0.1 eV of the edge, that vertical distance falls to about 0.24 eV.", "Holes, whose edge lies at a point near k = (0.5, 0.02, 0): 3.48 mₑ along b, 3.82 along c and 250 normal to the bc plane, with a harmonic mean of 5.43. Their density-of-states mass, with all bands and valleys, is 10.4 mₑ. At the edge's own wavevector, the next band of its spin lies 0.39 eV lower. Among the states within 0.1 eV of the edge, that vertical distance falls to about 0.18 eV.", "The gap of these bands, 0.96 eV, is well under HSE06's, 2.53, but HSE06 can overstate the gaps of such compounds, so either may be the nearer.", "The remaining notes are on the crystal's structure and ground state.", "The magnetic order is undecided, since the lowest states are too close to rank with confidence.", "The gap depends on the order: in r²SCAN+U and on the same k-points, another state, with a net moment of 1.0 μB per formula unit, has a gap that is 0.19 eV narrower."], "on_the_method": {"known_error": "We have no test on magnets or on bands as narrow as its electrons' and holes', whose masses depend strongly on the functional and the U, and whose real carriers often hop as small polarons."}}, "run_times": {"this_property": ["r²SCAN+U single point with band energies, 5 runs (14 atoms, 196 k-points, spin-polarised): from 15 s (bands at 1 k-point) to 38 s (bands at 320 k-points) on 16 vCPUs (AMD EPYC), summing to 2.6 min.", "BoltzTraP2, band interpolation and Boltzmann transport (14 atoms, 12 bands, 411 irreducible k-points): 7 s on 4 vCPUs (Intel Xeon).", "Together these used 43 vCPU-minutes."]}}